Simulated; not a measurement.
{"formula": "Ag6GeF12", "space_group": "R-3", "property": "magnetic moments under pressure", "method": {"name": "r²SCAN, from cells of slightly less and more volume with the shape and atoms relaxed, at 0 K", "program": "dft", "known_error": "In our tests of r²SCAN on three strongly magnetic metals, the net moment's fall with pressure was within 12% of the measured one in two of them, but three times too small in YFe₂, and in 29 crystals whose d ln m/d ln V was 1 or more, another meta-GGA found no magnetic order in half, and typically differed by a factor of two in the rest."}, "notes": ["The remaining notes are on the crystal's structure and ground state.", "Without a U, r²SCAN can turn an insulating oxide or halide with moments into a metal.", "r²SCAN can give a metal moments that are too large, or that the real one lacks, and can choose the wrong order."], "caution": "The crystal's structure or ground state is in some doubt; see the notes after the results.", "structure": {"cell": {"a": 9.981, "c": 9.678}, "sites": [["Ag", "18f", 0.0423, 0.2475, 0.6513], ["Ge", "3a", 0, 0, 0], ["F", "18f", 0.0229, 0.2333, 0.3988], ["F", "18f", 0.06, 0.1701, 0.8939]], "relaxed_in": "r²SCAN", "starting_structure": "a calculated one from the Open Quantum Materials Database"}, "values": {"log_moment_slope_with_log_volume": -0.02, "hydrostatic_bulk_modulus_GPa": 62.4}, "ground_state": {"method": "r²SCAN", "program": "dft", "energy_above_hull_meV_per_atom": 4, "magnetic_order": "ferromagnetic", "kind_of_order_is_decided_in_this_method": false}, "notes_on_the_results": {"notes": ["With 2% less and more volume (steps of 0.02 in ln V), and the shape and atoms relaxed, in the same magnetic order, the pressure changes by +1.32 and −1.18 GPa, which is a bulk modulus of 62.4 GPa. Each 1% of volume changes a by 0.32% and c by 0.36%.", "The integral of the spin density's size, which is 0.11 μB per atom, changes by +0.05% when squeezed and by −0.05% when stretched, so d ln m/d ln V is −0.02. The net moment doesn't change.", "The remaining notes are on the crystal's structure and ground state.", "The magnetic order is undecided, since the lowest states are too close to rank with confidence.", "The ground state's Fermi level lies about 0.3 eV below a gap of about 1.5 eV, with 2 holes between them for every 19 atoms."]}, "run_times": {"this_property": ["r²SCAN relaxation in a fixed cell, 5 runs (19 atoms, 320 k-points, spin-polarised): from 29 s (1 step) to 61 s (5 steps) on 16 vCPUs (AMD EPYC), summing to 3.7 min."]}}